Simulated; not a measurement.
{"subject": "Diffusion of one Ta adatom on Ru(0001), with a full layer of H in fcc hollows", "series": ["Adatoms on Ru(0001), with a full layer of H in fcc hollows, in which the adatom changes"], "substrate": "The cell has Ru₆₄H₁₆ and one adatom, in 10.79 × 10.79 Å at 120°, and is 22.9 Å high. The slab was cut from the bulk crystal, with 4 atomic layers. The lowest 2 are held at the bulk's places. Its lattice constants are r²SCAN+rVV10's. The clean slab was relaxed in each semilocal method, also from one random shake, which found nothing lower by over 0.02 eV.", "method": {"r²SCAN+rVV10": "Plane-wave PAW in the DFT code, with a cutoff of 510 eV (the middle of a smooth one), 3 × 3 k-points centred on Γ, Gaussian smearing of 0.15 eV extrapolated to zero, and a dipole correction. Sites and saddles were run without spin, unless a test of each found a lower magnetic state. Each site and saddle is converged to 0.03 eV/Å on DFT's own forces, and each saddle's DFT curvature along its path is negative or nearly zero, unless a doubt says otherwise. Forces had an SCF tolerance of 1e-6 eV an atom, which is looser than the default. Each energy had the default, and the program's search for lower electronic states.", "rev-vdW-DF2": "Converged in the same way in the same cell, with a cutoff of 510 eV. It had a search of its own, from r²SCAN+rVV10's paths. Its search took in a site that another search had found, and that proved lower in this method.", "RPBE": "Converged in the same way in the same cell, with a cutoff of 510 eV. r²SCAN+rVV10's points didn't give its barriers, so it had a search of its own, from those paths.", "search": "The learned potential PET-MAD-S v1.6.0, corrected to this case's 34 r²SCAN+rVV10 points, proposed the structures. From 6 unlike places it found 3 sites and traced 5 paths between sites. Exchange with the surface's atoms isn't covered. Every energy here is DFT's, but which sites a saddle joins, and the stability of each point in other directions, rest on that corrected potential. Two uncorrected potentials also relaxed starts on and between the surface's caps, and gave no new low site.", "left_out": "The energies have no zero-point or thermal part, and no spin–orbit coupling. The cell is neutral, and the surface has no defects but those named."}, "known_errors": ["Against 87 measured barriers on flat faces, mostly of metals, r²SCAN+rVV10's median error is 26% (0.08 eV), more often too high than too low, which misses our mark of 20%. Between cases that share an adatom or a substrate and differ by over 0.1 eV, it has the right order in 169 of 186 pairs, with a mean error of 47% of the mean difference. The measurements have errors too, and those of different laboratories sometimes differ severalfold. Only 9 of them aren't on metals (Ge(001), Si(001), TiO2(110), graphene), and there the median error is 31% (0.09 eV), or 26% in PBEsol.", "Against 26 measured adsorption energies of metal atoms, nearly all on metals, r²SCAN+rVV10's median error is 26% (0.53 eV; always guessing the measured median gives 15%), and it binds too strongly in 21. That misses our mark of 10%.", "A harder search from other starts, begun on another potential, was made for 19 random cases of this sort (4 slower ones, on the less symmetric faces above all, had not ended, and may do worse). It changed 1 of 18 barriers by over 0.03 eV (+0.12 eV), and 3 more had a value in only one of the searches. Rearranged structures are only met by chance, and it met one over 0.1 eV below the usual search's lowest in 4 of those cases. In one its lowest site was 0.1 eV (3%) lower.", "Thicker or wider slabs of this sort weren't tried with an adatom."], "meanings": "An adsorption energy is from the clean slab and the free atom, and is negative where the atom binds. A barrier for hopping is the highest saddle on the lowest route that was found from the adatom's lowest site to a copy of it, less that site's energy. A structure counts as rearranged, and not as a site, if an atom of the slab has left its place, or if the adatom lies over 2 Å below where it would touch the slab from above (by covalent radii). Hydrogen isn't counted in that height, and at a site the hydrogens may have turned, and one may have left its atom, by up to 4.2 Å.", "doubts": ["Some of these results are doubtful; see the notes after them."], "energies_eV": {"barrier for hopping, in the easiest direction": {"rev-vdW-DF2": 0.626}, "adsorption energy": {"r²SCAN+rVV10": -5.863, "rev-vdW-DF2": -5.983}, "adsorption energy in the rearranged structure": {"r²SCAN+rVV10": -6.652}}, "not_found": ["r²SCAN+rVV10 has no barrier for hopping in the easiest direction, as it didn't converge on a saddle at the top of the path.", "The barrier for hopping in the easiest direction isn't given in RPBE, as RPBE's lowest route runs below the site from which it starts, by a DFT point on its path, so the atom may be trapped on the way. That route's top lies 0.63 eV above the site.", "The adsorption energy isn't given in RPBE. Near r²SCAN+rVV10's site it converged to -5.82 eV, in a structure that its search didn't count as a site, and the lowest one that it did count has -5.14 eV."], "agreement_between_methods": ["The adsorption energy spans 0.120 eV among these 2 methods, or 2% of their mean size.", "They agree on the sign of each energy that more than one of them gives."], "sites_and_saddles_in_r²SCAN+rVV10": {"lowest site": {"nearest_neighbours_A": "3 Ru at 2.37", "height_over_the_clean_slab's_outermost_atom_A": 0.86, "most_displaced_atom_of_the_slab": "H, by 2.02 Å, with its neighbours 3 Ru at 1.95, 3 Ru at 1.99 Å", "adatom's_Bader_charge_e": 1.04, "adatom's_Hirshfeld_moment_muB": 0.0, "change_in_the_work_function_eV": -1.01, "atoms_around_the_adatom_A": "Ta 0.00 0.00 0.00; Ru 1.40 0.81 -1.73; Ru -1.41 0.81 -1.73; Ru 0.00 -1.63 -1.73; H 1.39 2.35 -0.78; H -1.39 2.35 -0.78; H 2.73 0.02 -0.78; H 1.34 -2.39 -0.78; H -2.74 0.02 -0.78; H -1.35 -2.38 -0.78; H 0.00 -0.01 -2.88; Ru 0.00 3.16 -1.86; Ru 2.73 -1.59 -1.86; Ru -2.74 -1.59 -1.86"}, "other site 1": {"energy_over_the_lowest_site_eV": 0.368, "nearest_neighbours_A": "1 H at 2.06, 1 Ru at 2.31, 2 Ru at 2.42", "height_over_the_clean_slab's_outermost_atom_A": 0.85, "most_displaced_atom_of_the_slab": "H, by 1.92 Å, with its neighbours 1 Ru at 1.88, 1 Ru at 1.90, 1 Ru at 1.91, 1 Ru at 1.98, 1 Ru at 1.99, 1 Ru at 2.05 Å", "adatom's_Bader_charge_e": 0.99, "adatom's_Hirshfeld_moment_muB": 0.0, "change_in_the_work_function_eV": -1.02, "atoms_around_the_adatom_A": "Ta 0.00 0.00 0.00; H 1.68 0.96 -0.72; Ru -1.29 -0.75 -1.76; Ru 0.16 1.71 -1.70; Ru 1.56 -0.72 -1.70; H -2.57 -1.49 -0.75; H -1.15 0.86 -2.78; H 0.18 -1.44 -2.77; H 0.13 3.23 -0.75; H 2.87 -1.51 -0.75; Ru -2.59 1.66 -1.85; Ru 0.14 -3.08 -1.85; Ru 2.88 1.66 -1.89; Ru 0.18 0.10 -4.02; H -3.91 0.86 -0.82; H -1.20 -3.82 -0.82; H -2.55 3.20 -0.83; H 1.50 -3.82 -0.83"}, "rearranged structure": {"energy_over_the_lowest_site_eV": -0.79, "nearest_neighbours_A": "1 H at 2.02, 1 H at 2.04, 1 H at 2.19, 1 Ru at 2.30, 1 Ru at 2.35, 1 Ru at 2.61", "height_over_the_clean_slab's_outermost_atom_A": 0.76, "most_displaced_atom_of_the_slab": "H, by 1.32 Å, with its neighbours 1 Ru at 1.73, 1 Ta at 2.04 Å", "adatom's_Bader_charge_e": 1.27, "adatom's_Hirshfeld_moment_muB": 0.0, "change_in_the_work_function_eV": -0.92, "atoms_around_the_adatom_A": "Ta 0.00 0.00 0.00; H 1.95 -0.53 0.07; H -1.79 0.97 0.06; H 0.49 -2.03 -0.67; Ru 0.46 1.34 -1.82; Ru -0.98 -1.18 -1.78; Ru 1.80 -1.08 -1.54; H 0.46 2.78 -0.72; Ru -2.22 1.20 -1.60; H -2.29 -1.91 -0.72; H -2.30 2.79 -0.74; H -3.63 0.46 -0.74; H 3.18 -1.95 -0.73; Ru 3.16 1.24 -1.82; Ru 0.44 -0.34 -3.91; Ru 0.44 -3.49 -1.80; Ru -0.92 3.60 -1.79"}}, "in_the_other_searches": {"rev-vdW-DF2": {"lowest site": {"nearest_neighbours_A": "1 H at 1.98, 1 H at 2.16, 1 Ru at 2.31, 1 Ru at 2.38, 1 Ru at 2.53", "size_of_the_adatom's_moment_muB": 0.0}, "saddle of the easiest hop": {"nearest_neighbours_A": "1 H at 1.96, 1 Ru at 2.31, 1 Ru at 2.38, 1 Ru at 2.55", "size_of_the_adatom's_moment_muB": 0.0}}, "RPBE": {"lowest site": {"nearest_neighbours_A": "1 H at 1.99, 1 H at 2.17, 1 Ru at 2.33, 1 Ru at 2.39, 1 Ru at 2.53", "size_of_the_adatom's_moment_muB": 0.0}, "saddle of the easiest hop": {"nearest_neighbours_A": "1 H at 2.09, 1 H at 2.10, 1 H at 2.36, 1 Ru at 2.37, 1 Ru at 2.43, 1 Ru at 2.45", "size_of_the_adatom's_moment_muB": 0.0}}}, "clean_surface": {"work_function_eV": {"r²SCAN+rVV10": 5.06, "rev-vdW-DF2": 5.17, "RPBE": 4.83}, "top_layer's_d_band_centre_from_the_Fermi_level_eV": {"r²SCAN+rVV10": {"Ru": -1.83}}}, "free_atom": {"moment_muB": {"r²SCAN+rVV10": 3.0, "rev-vdW-DF2": 3.0, "RPBE": 3.0}}, "notes_on_the_results": {"doubts": ["In r²SCAN+rVV10 another search's lowest site relaxed into a rearranged structure, 0.04 eV under its own. So its barriers are those of a metastable adatom.", "The search met a structure in which the atom has gone beneath the surface, or displaced or reacted with its atoms, and which is 0.79 eV lower in r²SCAN+rVV10, 0.68 eV lower in rev-vdW-DF2 and 0.68 eV lower in RPBE. So any barriers are those of a metastable adatom, and the barrier to that structure, which wasn't calculated, may be lower.", "In r²SCAN+rVV10, rev-vdW-DF2 and RPBE a path between sites that is lower than the hop leads down into a rearranged structure, on the corrected potential. It wasn't counted as a hop, so the atom may well sink or react before it hops, and no rates are given."]}, "run_times": ["r²SCAN+rVV10 relaxation of a clean slab (80 atoms): 441 s on 16 vCPUs (AMD EPYC).", "search for sites and paths on the learned potential PET-MAD-S v1.6.0 (81 atoms): 135 s on 8 vCPUs (Intel Xeon).", "r²SCAN+rVV10 single points that steer the search in the DFT code, 6 runs (81 atoms): 146 to 451 s each on 16 vCPUs (AMD EPYC 9755, Intel Xeon, Intel Xeon 6975P-C).", "search for sites and paths on the learned potential PET-MAD-S v1.6.0, corrected to the DFT points so far, 8 runs (81 atoms): 300 to 2,628 s each on 8 vCPUs (AMD EPYC, Intel Xeon).", "r²SCAN+rVV10 points that settle a minimum, and its search for lower states, in the DFT code, 4 runs (81 atoms): 694 to 1,368 s each on 16 vCPUs (AMD EPYC, AMD EPYC 9755).", "r²SCAN+rVV10 points that settle a saddle, and its search for lower states, in the DFT code, 4 runs (81 atoms): 211 to 1,382 s each on 16 vCPUs (AMD EPYC 9755, Intel Xeon).", "search for sites and paths on the learned potential PET-MAD-S v1.6.0, corrected to the DFT points so far, 7 runs (81 atoms): 397 to 1,615 s each on 16 vCPUs (AMD EPYC, Intel Xeon).", "search for sites between the caps, on the learned potential PET-MAD-S v1.6.0 (81 atoms): 64 s on 16 vCPUs (Intel Xeon).", "search for sites between the caps, on the learned potential PET-OMat-S v1.0.0 (81 atoms): 42 s on 16 vCPUs (Intel Xeon).", "r²SCAN+rVV10 single point of a clean slab, with the search for lower states, in the DFT code (80 atoms): 426 s on 16 vCPUs (AMD EPYC).", "r²SCAN+rVV10 states of a free atom in the DFT code (1 atoms): 64 s on 8 vCPUs (AMD EPYC).", "rev-vdW-DF2 relaxation of a clean slab, 2 runs (80 atoms): 35 to 281 s each on 16 vCPUs (AMD EPYC).", "rev-vdW-DF2 single point of a clean slab, with the search for lower states, in the DFT code (80 atoms): 289 s on 16 vCPUs (AMD EPYC).", "rev-vdW-DF2 states of a free atom in the DFT code (1 atoms): 44 s on 8 vCPUs (AMD EPYC).", "rev-vdW-DF2 points that settle a minimum, and its search for lower states, in the DFT code, 4 runs (81 atoms): 372 to 636 s each on 16 vCPUs (AMD EPYC, AMD EPYC 9755, Intel Xeon 6975P-C).", "rev-vdW-DF2 single points that steer the search in the DFT code, 2 runs (81 atoms): 237 to 657 s each on 16 vCPUs (Intel Xeon).", "rev-vdW-DF2 points that settle a saddle, and its search for lower states, in the DFT code, 2 runs (81 atoms): 149 to 541 s each on 16 vCPUs (AMD EPYC, Intel Xeon 6975P-C).", "RPBE relaxation of a clean slab, 2 runs (80 atoms): 30 to 266 s each on 16 vCPUs (AMD EPYC).", "RPBE single point of a clean slab, with the search for lower states, in the DFT code (80 atoms): 233 s on 16 vCPUs (AMD EPYC).", "RPBE states of a free atom in the DFT code (1 atoms): 22 s on 8 vCPUs (AMD EPYC).", "RPBE points that settle a minimum, and its search for lower states, in the DFT code, 3 runs (81 atoms): 777 to 1,330 s each on 16 vCPUs (Intel Xeon).", "search for sites and paths on the learned potential PET-OMat-S v1.0.0, corrected to the DFT points so far (81 atoms): 1,334 s on 8 vCPUs (AMD EPYC).", "RPBE single points that steer the search in the DFT code, 7 runs (81 atoms): 128 to 284 s each on 16 vCPUs (AMD EPYC, AMD EPYC 9755, Intel Xeon, Intel Xeon 6975P-C).", "RPBE points that settle a saddle, and its search for lower states, in the DFT code, 3 runs (81 atoms): 524 to 845 s each on 16 vCPUs (AMD EPYC 9755, Intel Xeon).", "r²SCAN+rVV10 points that settle a minimum, and its search for lower states, in the DFT code (81 atoms): 48 s on one H100.", "rev-vdW-DF2 points that settle a minimum, and its search for lower states, in the DFT code, 2 runs (81 atoms): 38 to 51 s each on one H100.", "rev-vdW-DF2 single points that steer the search in the DFT code, 7 runs (81 atoms): 9 to 22 s each on one H100.", "rev-vdW-DF2 points that settle a saddle, and its search for lower states, in the DFT code, 3 runs (81 atoms): 46 to 51 s each on one H100."]}